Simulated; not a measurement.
{"formula": "C18H16N6", "space_group": "P2_1/c", "property": "spin–orbit splittings at the band edges", "method": {"name": "r²SCAN with spin–orbit coupling", "program": "dft", "known_error": "In our tests on 11 semiconductors with no atom heavier than tellurium, r²SCAN's split-off energies were typically 5% under the measured ones (in Carrier and Wei, arXiv:cond-mat/0403409), while its gaps are usually too narrow, and its spin splittings have had only one test against measurement (Sakano et al., arXiv:1205.3005)."}, "notes": ["The bands, and so the gap, were made self-consistent with spin–orbit coupling, with no atom moved.", "The crystal has an inversion, which with time reversal keeps every level twofold, so no band's spins are split.", "Coordinates of k are in the reciprocal axes of the conventional cell.", "The remaining notes are on the crystal's structure and ground state.", "In a crystal of molecules, the gap in r²SCAN+rVV10 was typically 35 to 45% narrower than by G₀W₀ in our tests."], "structure": {"cell": {"a": 5.078, "b": 16.621, "c": 9.003, "beta": 98.18}, "sites": [["C", "4e", 0.0791, 0.1029, 0.0306], ["C", "4e", 0.0758, 0.6616, 0.2567], ["C", "4e", 0.0941, 0.1079, 0.186], ["C", "4e", 0.0945, 0.0308, 0.5277], ["C", "4e", 0.1026, 0.6509, 0.5587], ["C", "4e", 0.2538, 0.7061, 0.3556], ["C", "4e", 0.2884, 0.0563, 0.2855], ["C", "4e", 0.3153, 0.1192, 0.669], ["C", "4e", 0.4059, 0.1235, 0.5328], ["H", "4e", 0.0719, 0.6697, 0.137], ["H", "4e", 0.115, 0.6473, 0.6799], ["H", "4e", 0.2049, 0.062, 0.9781], ["H", "4e", 0.2547, 0.5067, 0.7556], ["H", "4e", 0.3916, 0.7465, 0.3114], ["H", "4e", 0.3775, 0.1539, 0.7694], ["H", "4e", 0.4922, 0.0715, 0.27], ["H", "4e", 0.4524, 0.6624, 1.0103], ["N", "4e", 0.124, 0.0613, 0.6655], ["N", "4e", 0.2674, 0.0664, 0.4436], ["N", "4e", 0.2695, 0.7019, 0.5046]], "relaxed_in": "r²SCAN+rVV10", "starting_structure": "a measured one from the Crystallography Open Database"}, "values": {"r²SCAN_gap_without_the_coupling_eV": 3.29, "r²SCAN_gap_with_the_coupling_eV": 3.29, "valence_top_at": "zone-boundary point k = (0.5, 0, 0)", "conduction_bottom_at": "zone-boundary point k = (0, 0.5, 0)", "valence_spin_splitting_meV": 0, "valence_spin_splitting_coefficient_α_eV_Å": 0, "conduction_spin_splitting_meV": 0, "conduction_spin_splitting_coefficient_α_eV_Å": 0}, "ground_state": {"method": "r²SCAN+rVV10", "program": "dft", "energy_above_hull_meV_per_atom": 214, "magnetic_order": "none"}, "notes_on_the_results": {"notes": ["Without the coupling, neither edge is a threefold level that lies clear of the other bands, so no split-off energy is given."]}, "run_times": {"this_property": ["r²SCAN single point, 2 runs (80 atoms): 7 s (18 k-points) and 14 s (56 k-points) on 16 vCPUs (AMD EPYC).", "r²SCAN single point with band energies, 3 runs (80 atoms, 18 k-points): from 10 s (bands at 10 k-points) to 43 s (bands at 47 k-points) on 16 vCPUs, summing to 70 s.", "r²SCAN+SOC single point with band energies (80 atoms, 18 k-points, with a search for the band edges over many further k-points): 39 s on 16 vCPUs (Intel Xeon).", "Together these used 35 vCPU-minutes."]}}